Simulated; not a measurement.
{"formula": "MgHgSe2", "space_group": "P-4m2", "property": "point defect", "of": {"defect": "Hg on Mg's site"}, "method": {"name": "r²SCAN+rVV10 supercell at one k-point, searched from several starting structures in PBEsol, corrected for its size, and set against HSE06's band edges", "program": "VASP 6.6.1, with our DFT code for the band edges and the permittivity, and pydefect 0.10.1 for the correction"}, "notes": ["Charges from +2 to −2 were calculated, in a supercell of 48 atoms whose images lie 11.3 Å apart. There, at one mean-value k-point, away from Γ, VASP relaxed 16 defect structures with PBEsol, and then, with r²SCAN+rVV10, the best at each charge that the defect held. A relaxation stops, often at its first step in the second functional, once it is predicted to gain under 4 meV more in the first or 8 meV in the second, and that gain is counted. One that runs out of steps may have up to 50 meV left. The size correction (after Kumagai and Oba) uses a static permittivity of 10.6 to 14.7 by axis.", "An electron that might trap itself beside it wasn't sought. Only the nearest neighbours are listed, so longer bonds may be left out.", "The remaining notes are on the crystal's structure and ground state.", "Without spin–orbit coupling, a narrow gap in r²SCAN+rVV10 of a compound of Sb, Te, Hg or Tl can be too wide as well as too narrow."], "caution": "Some of these results are doubtful; see the notes after them.", "values": {"host_band_gap_eV": 1.51, "stable_charges": [0], "transition_levels": [], "formation_energy_with_fermi_level_at_valence_band_top_eV": {"+2": 0.12, "0": 0.06}, "formation_energy_with_fermi_level_in_mid_gap_eV": 0.06, "growth_for_these_energies": {"favours_the_defect": "most", "chemical_potentials_from_elements_at_0_K_eV": {"Hg": 0.0, "Mg": -2.44}, "in_equilibrium_with": ["the phases into which the crystal would decompose, in its place", "solid HgSe from the Materials Project", "solid MgSe from the Materials Project"]}}, "structure": {"cell": {"a": 4.298, "c": 5.941}, "sites": [["Mg", "1a", 0, 0, 0], ["Hg", "1c", 0.5, 0.5, 0.5], ["Se", "2g", 0, 0.5, 0.2355]], "relaxed_in": "r²SCAN+rVV10", "starting_structure": "a guess, made by putting other elements into a structure that a learned potential had relaxed, and scaling its cell"}, "ground_state": {"method": "r²SCAN+rVV10", "program": "our DFT code", "energy_above_hull_meV_per_atom": 37, "magnetic_order": "none"}, "notes_on_the_results": {"notes": ["Aligned by the mean electrostatic potential, HSE06's valence-band top lies 0.28 eV below r²SCAN+rVV10's, and its conduction-band bottom 0.21 eV above r²SCAN+rVV10's, whose gap is 1.02 eV with the supercell's settings. These values leave out spin–orbit coupling, which narrows the ground state's gap by 0.10 eV. Unless it is said below, a deep level stays put while those edges move, so its depth changes by that edge's shift.", "The defect is neutral at every Fermi level, with no level in the gap. No positive state was found to be stable in the gap (though the crossing (+2/0) lies only 0.03 eV inside the valence band).", "At a charge of 0, it has 4 Se at 2.67 Å, where Mg had 4 Se at 2.56 Å.", "At a charge of +2 it or the atoms near it can rearrange, but the best such structure that was found misses being stable by 0.06 eV where it comes nearest: it has 4 Se at 2.50 to 3.01 Å, where Mg had 4 Se at 2.56 Å, and lies 1.1 Å off the site, and 2 Se atoms have moved 0.8 to 0.9 Å towards the defect's site, and two Se have formed a bond of 2.42 Å.", "These energies put the crystal 37 meV per atom above its competing phases of other formulas, so it is taken as level with them, which narrows the chemical potentials' range or fixes them.", "Another form of this crystal is 2 meV per atom lower, so this one may be unstable to a distortion that this supercell can't hold."], "on_the_method": {"known_error": "This sort of defect wasn't checked systematically, but donors' levels deeper than 0.1 eV were 0.4 eV from measured ones on average, and anion vacancies' 0.6 eV; formation energies were 0.5 eV off for Schottky and Frenkel pairs, nearly all in halides, and a like calculation of neutral oxygen vacancies was 0.8 eV off."}}, "run_times": {"this_property": ["Our DFT code, r²SCAN single point, 2 runs (4 atoms): 6 s (96 k-points) and 11 s (360 k-points) on 4 vCPUs (AMD EPYC).", "Our DFT code, r²SCAN single point with band energies, 2 runs (4 atoms, 96 k-points): 6 s (bands at 3 k-points) and 12 s (bands at 78 k-points) on 4 vCPUs (AMD EPYC).", "Our DFT code, HSE06 single point with band energies (4 atoms, 245 k-points, bands at 3 k-points): 43 s on 16 vCPUs (AMD EPYC).", "Our DFT code, r²SCAN single point with band energies (4 atoms, 245 k-points, bands at 4 k-points): 6 s on 4 vCPUs (AMD EPYC).", "Our DFT code, r²SCAN DFPT Γ-point phonons, permittivity and Born charges with their ground state (4 atoms, 192 k-points, 800-point k-mesh for the density and further k-points of its own for the field's response): 79 s on 4 vCPUs (AMD EPYC).", "Our DFT code, r²SCAN DFPT Γ-point phonons with their ground state (4 atoms, 768 k-points): 23 s on 16 vCPUs (AMD EPYC).", "pydefect, finite-size charge corrections, 13 runs: 2 to 3 s each on 4 vCPUs (AMD EPYC), summing to 29 s.", "Its runs, timed or not, include those on the perfect crystal, and any on an element, but not those behind its hull of competing phases."]}}